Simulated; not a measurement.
{"formula": "NiAu2", "space_group": "I4/mmm", "property": "relaxed structure and formation energy", "method": {"name": "r²SCAN", "program": "our DFT code", "known_error": "On magnetic metals in our tests, it missed measured formation enthalpies by 0.08 eV per atom and volumes by 2% on average. Its competing phases and elements may have used any of our builds. Put on one zero, their energies agreed within 0.13 meV per atom in nine of ten, but about one magnetic run in fifty ended in another state."}, "notes": ["A learned potential took the relaxation's first steps, and DFT finished it. No distortion of lower symmetry was looked for, except any that an order of spins or orbitals brings, so the crystal may be unstable against one.", "The values with spin–orbit coupling rest on a further run, with no atom moved and the spins started along c. All the others leave it out. In our tests on six compounds, our DFT code and VASP differed by 0.01 eV per atom on average in the coupling's effect on the formation energy.", "The hull is built from a list of measured and predicted phases of these elements, in the same method. Most of those were relaxed by a learned potential and then loosely by DFT, which in a few left the potential's cell as it was.", "In our tests the cohesive energies of 22 transition metals missed by 0.4 eV per atom on average, and a compound carries its elements' errors in proportion.", "The states at the Fermi level are averaged over about 0.1 eV.", "The formation energy is relative to ferromagnetic fcc Ni and fcc Au.", "Our list of phases has no other structure of this formula, so none was compared."], "caution": "Some of these results are doubtful; see the notes after them.", "values": {"formation_energy_eV_per_atom": 0.077, "energy_above_hull_meV_per_atom": 77, "cohesive_energy_eV_per_atom": 3.76, "band_gap_eV": 0.0, "states_at_fermi_level_per_eV_per_atom": 0.51, "unenhanced_sommerfeld_coefficient_mJ_per_K2_per_mol_of_atoms": 1.21, "density_g_per_cm3": 16.35, "volume_Å3_per_atom": 15.32, "magnetic_order": "antiferromagnetic", "kind_of_order_is_decided_in_this_method": true, "net_moment_μB_per_formula_unit": 0.0, "formation_energy_with_spin_orbit_eV_per_atom": 0.064, "band_gap_with_spin_orbit_eV": 0.0, "states_at_fermi_level_with_spin_orbit_per_eV_per_atom": 0.55, "dimensions_of_bonding": 3, "is_polar": false, "nearest_neighbours_Å": {"Ni–Au": 2.65}, "neighbours": {"Ni": "8 Au at 2.65 Å and 4 Ni at 2.89 Å [cuboctahedron]", "Au": "4 Ni at 2.65 Å and 8 Au (4 at 2.89 and 4 at 2.95 Å)"}, "lowest_mixture_of_other_formulas": [{"formula": "Au", "share_of_atoms": 0.667}, {"formula": "Ni", "share_of_atoms": 0.333}], "energy_above_that_mixture_meV_per_atom": 77}, "structure": {"cell": {"a": 2.887, "c": 11.031}, "sites": [["Ni", "2a", 0, 0, 0], ["Au", "4e", 0, 0, 0.3466]], "relaxed_in": "r²SCAN", "before_relaxation": {"source": "a calculated one from the Alexandria database", "space_group": "I4/mmm", "cell": {"a": 2.905, "c": 11.158}, "sites": [["Ni", "2a", 0, 0, 0], ["Au", "4e", 0, 0, 0.3461]]}}, "notes_on_the_results": {"notes": ["The relaxed crystal is itself among the listed phases, one built by analogy with a form of MnAu₂.", "Only some starts reach its moments, and DFT often gives such a metal moments that the real one lacks, so this one's may not be real.", "In its magnetic order, a distortion strains the crystal by up to 0.6%, which is averaged out in the structure that is given."]}, "run_times": {"relaxation_and_ground_state": ["The learned potential PET-OMat, first guess at the structure, which DFT may not use (3 atoms): 11 s on 4 vCPUs (Intel Xeon).", "Our DFT code, r²SCAN single point, 3 runs (3 atoms, spin-polarised): from 7 s (800 k-points, light settings) to 10 s (243 k-points) on 4 vCPUs (AMD EPYC), summing to 26 s.", "Our DFT code, r²SCAN relaxation, 4 runs (3 atoms, 800 k-points, spin-polarised): from 12 s (6 steps) to 17 s (7 steps) on 4 vCPUs (AMD EPYC), summing to 59 s.", "Our DFT code, r²SCAN relaxation, 3 runs: from 13 s (6 atoms, 480 k-points, spin-polarised, 5 steps) to 17 s (6 atoms, 972 k-points, spin-polarised, 5 steps) on 16 vCPUs (AMD EPYC), summing to 44 s.", "Our DFT code, r²SCAN single point, 7 runs (light settings): from 7 s (3 atoms, 800 k-points) to 20 s (6 atoms, 400 k-points, spin-polarised) on 4 vCPUs (AMD EPYC), summing to 87 s.", "Our DFT code, r²SCAN single point (6 atoms, 972 k-points, spin-polarised): 13 s on 16 vCPUs (AMD EPYC).", "Our DFT code, r²SCAN single point with band energies (6 atoms, 972 k-points, bands at 614 k-points, spin-polarised): 25 s on 16 vCPUs (AMD EPYC).", "Our DFT code, r²SCAN single point with density of states (6 atoms, 225 k-points, 1,800-point k-mesh for the density of states, spin-polarised): 18 s on 16 vCPUs (AMD EPYC).", "Our DFT code, r²SCAN+SOC single point with density of states (6 atoms, 225 k-points, 1,800-point k-mesh for the density of states): 44 s on 16 vCPUs (AMD EPYC).", "Together these used 51 vCPU-minutes."]}}